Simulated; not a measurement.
{"formula": "Ba4Sc3O10", "space_group": "I4/mmm", "property": "orbital make-up of the electronic states", "method": {"name": "r²SCAN, with Löwdin's projections of the states", "program": "our DFT code", "known_error": "In our tests on 61 crystals, our DFT code and VASP agreed within 0.05 eV on a centre and 1 point on a share nine times in ten, but another choice of orbitals often changes a share by 10 to 60% of itself, and typically moves a centre by 0.1 eV, or by 0.3 for an early metal's d and 0.7 for a metal's p."}, "notes": ["Our DFT code projects the states on free atoms' orbitals, made orthogonal by Löwdin's method, and our own script averages over energy, so counts and shares are approximate.", "A shell's centre is the mean energy of the middle 80% of its filled states, over all its element's atoms, and its marks are the means around their 10% and 90% points. Its count includes its share of the bonds, so a formally empty shell has one too.", "What a shell has below the lowest energy that is counted, as in the 2s bands of N, O and F, is left out, so its count can be short.", "Energies are from the Fermi level, and states are counted down to −12 eV, or −17 for Ba 5p. A shell may have gaps between its marks, so its centre is a mean and needn't be a level. Weight in a distant band can pull a mark far out, and the centre too.", "Densities of states are of both spins, and are converged to about 5%, except beside narrow peaks and in dips. Those at the Fermi level are averaged over about 0.1 eV, so beside a steep edge they take in its tail.", "The rest of the states lies in shells that aren't named, such as most elements' outer s, or in no orbital, as between the atoms. Most metals' empty p shells aren't projected on, so their neighbours' counts and shares take in part of that weight.", "The empty d shell of Ba is projected on for the shares, and not for the counts.", "The d shells of Ba and Sc are wide enough to take in part of the neighbours' states, so their weight in the filled states and at the Fermi level can be too high.", "These states are calculated without spin–orbit coupling, which would split Ba 5p.", "The remaining notes are on the crystal's structure and ground state.", "Without a U, r²SCAN can turn an insulating oxide or halide with moments into a metal.", "r²SCAN can give a metal moments that are too large, or that the real one lacks, and can choose the wrong order."], "caution": "The crystal's structure or ground state is in some doubt; see the notes after the results.", "structure": {"cell": {"a": 4.181, "c": 29.993}, "sites": [["Ba", "4e", 0, 0, 0.2984], ["Ba", "4e", 0, 0, 0.4311], ["Sc", "2a", 0, 0, 0], ["Sc", "4e", 0, 0, 0.1392], ["O", "4c", 0, 0.5, 0], ["O", "4e", 0, 0, 0.0698], ["O", "4e", 0, 0, 0.2098], ["O", "8g", 0, 0.5, 0.1392]], "relaxed_in": "r²SCAN", "starting_structure": "a calculated one from the Alexandria database"}, "values": {"filled_shells": {"Ba 5p": {"electrons_per_atom": 5.9, "centre_eV": -10.45, "lower_mark_eV": -10.7, "upper_mark_eV": -9.8}, "Sc 3d": {"electrons_per_atom": 1.3, "centre_eV": -2.08, "lower_mark_eV": -3.5, "upper_mark_eV": -1.1}, "O 2p": {"electrons_per_atom": 5.1, "centre_eV": -1.47, "lower_mark_eV": -2.7, "upper_mark_eV": -0.4}}, "states_at_the_fermi_level_per_eV_per_atom": 0.64, "mean_states_per_eV_per_atom_in_ranges_from_the_fermi_level": {"−1.5 to 0 eV": 1.09, "−0.3 to 0 eV": 0.73, "0 to 0.3 eV": 0.49, "0 to 1.5 eV": 0.12}, "shares_at_the_fermi_level_percent": {"O 2p": 94, "Ba 5d": 2, "Sc 3d": 1, "the rest": 3}, "states_at_the_fermi_level_per_eV_per_atom_of_its_element": {"Ba 5d": 0.065, "Sc 3d": 0.043, "O 2p": 1.02}}, "ground_state": {"method": "r²SCAN", "program": "our DFT code", "energy_above_hull_meV_per_atom": 91, "magnetic_order": "ferromagnetic", "kind_of_order_is_decided_in_this_method": false}, "notes_on_the_results": {"notes": ["Within 1.5 eV of the Fermi level the density of states, per eV and atom and averaged over about 0.1 eV, is highest (1.43) at −0.70 eV. It stays above half of that from −2.68 to −0.08 eV. Within 1.5 eV of the Fermi level it is lowest (0.000) at the upper end of that range.", "The remaining notes are on the crystal's structure and ground state.", "The magnetic order is undecided, since the lowest states are too close to rank with confidence."]}, "run_times": {"this_property": ["Our DFT code, r²SCAN single point with density of states, 2 runs (17 atoms, 9×9×9 k-mesh, 16×16×16 k-mesh for the density of states, spin-polarised): 2.0 to 2.2 min each on 16 vCPUs (AMD EPYC).", "Of these, the runs added for the analysis of the shells (methods run: r²SCAN) used 36 vCPU-minutes.", "Of these, the runs added for the analysis of the Fermi level (methods run: r²SCAN) used 31 vCPU-minutes.", "A calculation may also rest on runs that weren't added for it."]}}